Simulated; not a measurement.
{"material": "Pt3Ga7", "space_group": "Im-3m (229)", "method": "Plane-wave PAW DFT in our DFT code, on a perfect, fully ordered crystal, which may really be disordered, or stable only at another pressure or temperature. The main method, r²SCAN, relaxed it at 0 K within its space group, and searched its primitive cell for a lower electronic or magnetic state. Its Fermi surface is in r²SCAN, PBEsol, LAK (the meta-GGA of Lebeda, Aschebrock and Kümmel), HSE06 and r²SCAN with spin–orbit coupling, all from that structure and any moments, with no further search. Spin–orbit coupling is left out unless it's named. The interpolated bands were cut into sheets at a row of energies, for a thermal mean at 295 K, and Chambers's formula was summed over the electrons' semiclassical orbits on them, without magnetic breakdown. Except in any section on phonons, the scattering isn't calculated. Every state is assumed to have either the same mean free path λ or the same relaxation time, whose size then cancels from the weak-field Hall coefficient. In r²SCAN, PBEsol, LAK, HSE06 and r²SCAN with spin–orbit coupling the sheets are the program's coarser ones, since the run with the usual ones failed. The Hall tensors for assumed scattering in r²SCAN, PBEsol, LAK, HSE06 and r²SCAN with spin–orbit coupling, at 295 K, and any bands' parts of them, come instead from further runs, in which our own code summed the weak-field limit of Chambers's formula over the sheets' triangles, with no orbits. Those sheets were cut at the usual accuracy, though in r²SCAN, LAK, HSE06 and r²SCAN with spin–orbit coupling without the program's optional refinement.", "definitions": "The Hall tensor R is that of E = (R B) × J, and is negative for electrons. Its mean is a third of its trace. The Hall density is 1/|eR|, from that mean, and counts the carriers only for a single round pocket. ρλ is the resistivity times an equal path, and its mean is that of the mean conductivity. The Hall mobility is the size of the mean R over the mean resistivity, so in an anisotropic metal it mixes directions. It's left out where the anisotropy is extreme, or puts it above the mobility for every choice of axes. The ballistic conductance is per area of the named plane. x lies along a, y in the plane of a and b, and z at right angles to both.", "tests": "Our tests, as shares of a Hall tensor's largest component (or of 0.5e-10 m³/C, if that is more), for assumed scattering: in the main method, finer meshes and sheets moved about 4,000 metals' tensors at 0 K by a median 0.3%, about one in 100 by over 10%, and the worst by 56%. Our own sum over the triangles stands in for the orbits where the usual sheets failed, where ρλ differs over tenfold between directions, or where the tensors at 0 and 295 K lie very far apart. In PBEsol, VASP with BoltzTraP2 repeated 131 cells of up to 8 atoms within a median 2.5% for equal paths and 5% for equal times, though a tenth were over about 20% off, and the worst 73%. The finer settings moved the mean transverse magnetoresistance at 100 T nm by a median 0.3% of itself and up to 20%, where it's over 0.001%. HSE06's k-mesh is twice as coarse as the others', and neither it nor the phonons' meshes were tested.", "lab_check": "Our Hall coefficients missed their lab check, which was fixed beforehand for equal paths. In 15 nonmagnetic compounds at room temperature, two of them silicides and none an aluminide, the main method's differed from the measured ones by a median 59%, with one sign wrong, and 5 of 14 elements' signs were wrong too. For equal times the compounds' differed by 57%, with no sign wrong. With the phonons' own scattering they differed by 39%, with no sign wrong, in the 14 that gave a value. Most of the measurements are of films or were read off figures, and three doubtful ones were left out. Other studies of three of our worst misses, which we looked for only afterwards, differ from those used by up to tenfold and lie nearer to ours, so these figures may overstate our errors up to twofold.", "series": ["The Ga–Pt system: Hall coefficients", "Crystals in Im-3m with 6+8 Ga and 6 X in the primitive cell: Hall coefficients"], "doubts": ["Some of these results are doubtful; see the notes after them."], "with_the_phonons'_scattering": "Its phonons weren't calculated, so its stability is unchecked too.", "Hall_coefficient_at_295_K_for_assumed_scattering_1e-10_m3_C": {"r²SCAN": {"equal_mean_free_paths": 2.63, "equal_relaxation_times": -0.05}, "PBEsol": {"equal_mean_free_paths": 2.76, "equal_relaxation_times": 0.387}, "LAK": {"equal_mean_free_paths": 2.66, "equal_relaxation_times": 0.291}, "HSE06": {"equal_mean_free_paths": 2.6, "equal_relaxation_times": -0.24}, "r²SCAN with spin–orbit coupling": {"equal_mean_free_paths": 2.56, "equal_relaxation_times": 0.529}}, "its_mean_for_equal_paths": {"sign": "All 5 methods with a value have it positive, though they share that assumption.", "range_across_methods_1e-10_m3_C": 0.2, "as_percent_of_their_mean_size": 7.6, "equal_times_give_the_opposite_sign_in": ["HSE06"]}, "from_that_mean": {"r²SCAN": {"sign": "as of holes", "Hall_density_1e22_per_cm3": 2.37, "Hall_density_per_atom": 0.404, "Hall_mobility_for_each_nm_of_path_cm2_V_s": 1.5}, "PBEsol": {"sign": "as of holes", "Hall_density_1e22_per_cm3": 2.26, "Hall_density_per_atom": 0.385, "Hall_mobility_for_each_nm_of_path_cm2_V_s": 1.61}, "LAK": {"sign": "as of holes", "Hall_density_1e22_per_cm3": 2.35, "Hall_density_per_atom": 0.399, "Hall_mobility_for_each_nm_of_path_cm2_V_s": 1.49}, "r²SCAN with spin–orbit coupling": {"sign": "as of holes", "Hall_density_1e22_per_cm3": 2.44, "Hall_density_per_atom": 0.415, "Hall_mobility_for_each_nm_of_path_cm2_V_s": 1.4}}, "by_band_in_r²SCAN_for_equal_paths": {"about": "The bands near the Fermi level, upwards in energy, but for those with next to no part. Two that a screw axis sticks together on a face of the zone count as one.", "bands": [{"percent_of_the_conductivity": 6.3, "part_of_the_mean_Hall_coefficient_1e-10_m3_C": 2.06}, {"percent_of_the_conductivity": 18.7, "part_of_the_mean_Hall_coefficient_1e-10_m3_C": 1.64}, {"percent_of_the_conductivity": 23.3, "part_of_the_mean_Hall_coefficient_1e-10_m3_C": 1.75}, {"percent_of_the_conductivity": 33.0, "part_of_the_mean_Hall_coefficient_1e-10_m3_C": -0.597}, {"percent_of_the_conductivity": 18.6, "part_of_the_mean_Hall_coefficient_1e-10_m3_C": -2.22}]}, "magnetoresistance": {"about": "The rise of the resistivity in a field, in % and to no finer than 0.001, for equal paths. It depends only on the field times the path. A mean is over fields and currents along x, y and z. These values have no lab check.", "transverse_mean": {"r²SCAN": {"100 T nm": 3.9, "1000 T nm": 64.0}, "PBEsol": {"100 T nm": 4.0, "1000 T nm": 64.0}, "LAK": {"100 T nm": 3.9, "1000 T nm": 63.0}, "HSE06": {"100 T nm": 3.8, "1000 T nm": 64.0}, "r²SCAN with spin–orbit coupling": {"100 T nm": 3.4, "1000 T nm": 59.0}}, "longitudinal_mean": {"r²SCAN": {"100 T nm": 2.3, "1000 T nm": 35.0}, "PBEsol": {"100 T nm": 2.4, "1000 T nm": 34.0}, "LAK": {"100 T nm": 2.3, "1000 T nm": 34.0}, "HSE06": {"100 T nm": 2.3, "1000 T nm": 35.0}, "r²SCAN with spin–orbit coupling": {"100 T nm": 1.9, "1000 T nm": 31.0}}}, "Fermi_surface": {"r²SCAN": {"rho_lambda_1e-16_ohm_m2": 17.5, "mean_speed_1e5_m_s": 8.91, "ballistic_conductance_1e15_S_m2": {"(001)": 0.448, "(110)": 0.418, "(111)": 0.422}}, "PBEsol": {"rho_lambda_1e-16_ohm_m2": 17.1, "mean_speed_1e5_m_s": 8.43, "ballistic_conductance_1e15_S_m2": {"(001)": 0.456, "(110)": 0.427, "(111)": 0.431}}, "LAK": {"rho_lambda_1e-16_ohm_m2": 17.9, "mean_speed_1e5_m_s": 8.82, "ballistic_conductance_1e15_S_m2": {"(001)": 0.44, "(110)": 0.409, "(111)": 0.413}}, "HSE06": {"rho_lambda_1e-16_ohm_m2": 17.7, "mean_speed_1e5_m_s": 10.1, "ballistic_conductance_1e15_S_m2": {"(001)": 0.446, "(110)": 0.413, "(111)": 0.419}}, "r²SCAN with spin–orbit coupling": {"rho_lambda_1e-16_ohm_m2": 18.2, "mean_speed_1e5_m_s": 8.2, "ballistic_conductance_1e15_S_m2": {"(001)": 0.426, "(110)": 0.404, "(111)": 0.405}}}, "at_0_K": {"Hall_coefficient_1e-10_m3_C": {"r²SCAN": {"equal_mean_free_paths": 2.64, "equal_relaxation_times": -0.11}}, "largest_change_of_a_component_with_finer_meshes_and_sheets_in_r²SCAN": {"equal_mean_free_paths": {"1e-10_m3_C": 0.004, "percent_of_the_largest_component": 0.1}, "equal_relaxation_times": {"1e-10_m3_C": 0.0, "percent_of_the_largest_component": 0.4}}}, "copper_calculated_likewise": {"Hall_coefficient_at_295_K_1e-10_m3_C": {"with_the_phonons'_scattering": {"r²SCAN": -0.399, "PBEsol": -0.389, "RPBE": -0.477}, "equal_mean_free_paths": {"r²SCAN": -0.357, "PBEsol": -0.358, "LAK": -0.35, "HSE06": -0.375}, "equal_relaxation_times": {"r²SCAN": -0.452, "PBEsol": -0.453, "LAK": -0.444, "HSE06": -0.472}}, "transverse_magnetoresistance_at_100_T_nm_percent": {"r²SCAN": 0.027, "PBEsol": 0.027, "LAK": 0.027, "HSE06": 0.028}}, "structure_in_r²SCAN": {"conventional_cell": {"lengths_A": [8.7958, 8.7958, 8.7958], "angles_deg": [90.0, 90.0, 90.0]}, "primitive_vectors_A": [[-4.3979, 4.3979, 4.3979], [4.3979, -4.3979, 4.3979], [4.3979, 4.3979, -4.3979]], "fractional_sites": [["Pt", 0.0, 0.341, 0.341], ["Pt", 0.0, 0.659, 0.659], ["Pt", 0.341, 0.0, 0.341], ["Pt", 0.659, 0.0, 0.659], ["Pt", 0.341, 0.341, 0.0], ["Pt", 0.659, 0.659, 0.0], ["Ga", 0.5, 0.75, 0.25], ["Ga", 0.5, 0.25, 0.75], ["Ga", 0.25, 0.5, 0.75], ["Ga", 0.75, 0.5, 0.25], ["Ga", 0.75, 0.25, 0.5], ["Ga", 0.25, 0.75, 0.5], ["Ga", 0.3287, 0.3287, 0.3287], ["Ga", 0.0, 0.0, 0.6713], ["Ga", 0.0, 0.6713, 0.0], ["Ga", 0.6713, 0.0, 0.0], ["Ga", 0.0, 0.0, 0.3287], ["Ga", 0.6713, 0.6713, 0.6713], ["Ga", 0.0, 0.3287, 0.0], ["Ga", 0.3287, 0.0, 0.0]]}, "notes_on_the_results": {"doubts": ["In HSE06 the program warned of a possible lower state, with a gap or unpaired spins, though true metals can get that warning too. None was searched for.", "For a field along at least one axis, the Hall coefficient's sign depends on the scattering."]}, "run_times": ["r²SCAN relaxation of the crystal, with a search for lower electronic states, in our DFT code (20 atoms): 200 s on 32 vCPUs (Intel Xeon).", "r²SCAN Fermi sheets at 295 K, with their orbits in a magnetic field, in our DFT code, in which at least one calculation stopped for want of memory: 133 s on 16 vCPUs (AMD EPYC 9755).", "r²SCAN Fermi sheets at 295 K, with their orbits in a magnetic field, in our DFT code (20 atoms): 349 s on 16 vCPUs (Intel Xeon).", "r²SCAN Fermi sheets at 0 K, with their orbits in a magnetic field, in our DFT code, 2 runs (20 atoms): 97 to 100 s each on 16 vCPUs (AMD EPYC, Intel Xeon).", "PBEsol Fermi sheets at 295 K, with their orbits in a magnetic field, in our DFT code, in which at least one calculation stopped for want of memory: 120 s on 16 vCPUs (AMD EPYC 9755).", "PBEsol Fermi sheets at 295 K, with their orbits in a magnetic field, in our DFT code (20 atoms): 230 s on 16 vCPUs (AMD EPYC 9755).", "LAK Fermi sheets at 295 K, with their orbits in a magnetic field, in our DFT code, in which at least one calculation stopped for want of memory: 92 s on 16 vCPUs (AMD EPYC).", "LAK Fermi sheets at 295 K, with their orbits in a magnetic field, in our DFT code (20 atoms): 125 s on 16 vCPUs (Intel Xeon).", "HSE06 Fermi sheets at 295 K, with their orbits in a magnetic field, in our DFT code, in which at least one calculation stopped for want of memory: 156 s on 16 vCPUs (AMD EPYC).", "HSE06 Fermi sheets at 295 K, with their orbits in a magnetic field, in our DFT code (20 atoms): 152 s on 16 vCPUs (Intel Xeon).", "r²SCAN with spin–orbit coupling Fermi sheets at 295 K, with their orbits in a magnetic field, in our DFT code, in which at least one calculation stopped for want of memory: 479 s on 16 vCPUs (AMD EPYC 9755).", "r²SCAN with spin–orbit coupling Fermi sheets at 295 K, with their orbits in a magnetic field, in our DFT code (20 atoms): 102 s on 16 vCPUs (AMD EPYC 9R45).", "r²SCAN Fermi sheets at 295 K, for the sum over their triangles, in our DFT code (20 atoms): 106 s on 16 vCPUs (Intel Xeon).", "PBEsol Fermi sheets at 295 K, for the sum over their triangles, in our DFT code, 2 runs (20 atoms): 52 to 801 s each on 16 vCPUs (AMD EPYC, Intel Xeon).", "LAK Fermi sheets at 295 K, for the sum over their triangles, in our DFT code (20 atoms): 105 s on 16 vCPUs (Intel Xeon).", "HSE06 Fermi sheets at 295 K, for the sum over their triangles, in our DFT code (20 atoms): 193 s on 16 vCPUs (AMD EPYC).", "r²SCAN with spin–orbit coupling Fermi sheets at 295 K, for the sum over their triangles, in our DFT code, in which at least one calculation stopped for want of memory: 98 s on 16 vCPUs (AMD EPYC).", "r²SCAN with spin–orbit coupling Fermi sheets at 295 K, for the sum over their triangles, in our DFT code (20 atoms): 98 s on 32 vCPUs (AMD EPYC)."]}